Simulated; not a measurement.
{"formula": "PdSeO3", "space_group": "C2/m", "property": "band gap under pressure", "method": {"name": "r²SCAN+rVV10, from cells of slightly less and more volume with the shape and atoms relaxed, at 0 K", "program": "dft", "known_error": "In our tests of r²SCAN on nine mostly stiff crystals without moments, the gap's dE/d ln V was on average 1.0 eV from the measured one and its dE/dP 7 meV per GPa, though a soft crystal's error per GPa can be many times that."}, "notes": ["Its molecules, chains or layers are only weakly bound to one another, so the modulus, and any slope per GPa, is rough."], "caution": "The crystal's structure or ground state is in some doubt; see the notes after the results.", "values": {"gap_slope_with_pressure_meV_per_GPa": -125, "gap_slope_with_log_volume_eV": 3.98, "least_direct_gap_slope_with_log_volume_eV": 3.98, "hydrostatic_bulk_modulus_GPa": 31.7}, "structure": {"cell": {"a": 6.582, "b": 7.082, "c": 7.017, "beta": 117.35}, "sites": [["Pd", "4e", 0.25, 0.25, 0], ["Se", "4i", 0.1691, 0, 0.3556], ["O", "4i", 0.1136, 0, 0.8655], ["O", "8j", 0.2244, 0.3083, 0.7096]], "relaxed_in": "r²SCAN+rVV10", "starting_structure": "a calculated one from the Materials Project"}, "ground_state": {"method": "r²SCAN+rVV10", "program": "dft", "energy_above_hull_meV_per_atom": 7, "band_gap_eV": 0.73, "magnetic_order": "none"}, "notes_on_the_results": {"notes": ["With 2% less and more volume (steps of 0.02 in ln V), and the shape and atoms relaxed, the pressure changes by +0.69 and −0.58 GPa, which is a bulk modulus of 31.7 GPa. Each 1% of volume changes a by 0.80%, b by −0.06% and c by 0.35%, and the angles too.", "The r²SCAN+rVV10 gap changes by −82 meV when squeezed and by +77 meV when stretched, so dE/d ln V is 3.98 eV and dE/dP is −125.5 meV per GPa.", "The gap stays direct, so the least direct gap has nearly the same slope.", "The remaining notes are on the crystal's structure and ground state.", "In our tests on compounds of Rh, Ir, Pd, Pt or Au with oxygen or a halogen, so narrow a gap in r²SCAN+rVV10 was typically 45 to 65% narrower than HSE06's, which may itself be too wide."]}, "run_times": {"this_property": ["r²SCAN+rVV10 relaxation in a fixed cell, 7 runs (10 atoms, 288 k-points): from 10 s (1 step) to 37 s (5 steps) on 16 vCPUs (AMD EPYC), summing to 2.0 min.", "r²SCAN+rVV10 single point with band energies (10 atoms, 175 k-points, bands at 44 k-points): 9 s on 16 vCPUs (AMD EPYC).", "r²SCAN+rVV10 single point with band energies, 2 runs (10 atoms, 144 k-points, bands at 44 k-points): 12 to 13 s each on 4 vCPUs (AMD EPYC).", "Together these used 36 vCPU-minutes."]}}